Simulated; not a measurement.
{"formula": "Sc2Au4ZnIn", "space_group": "R-3m", "property": "orbital make-up of the electronic states", "method": {"name": "r²SCAN, with Löwdin's projections of the states", "program": "our DFT code", "known_error": "In our tests on 61 crystals, our DFT code and VASP agreed within 0.05 eV on a centre and 1 point on a share nine times in ten, but another choice of orbitals often changes a share by 10 to 60% of itself, and typically moves a centre by 0.1 eV, or by 0.3 for an early metal's d and 0.7 for a metal's p."}, "notes": ["Our DFT code projects the states on free atoms' orbitals, made orthogonal by Löwdin's method, and our own script averages over energy, so counts and shares are approximate.", "A shell's centre is the mean energy of the middle 80% of its filled states, over all its element's atoms, and its marks are the means around their 10% and 90% points. Its count includes its share of the bonds, so a formally empty shell has one too.", "In our tests against measurement (in arXiv:1505.05245 and arXiv:2007.11150), r²SCAN put the d states of Zn and Cd 1.6 to 3.2 eV too high.", "Energies are from the Fermi level, and states are counted down to −12 eV, or −17 for Sc 3d, Zn 3d, In 5s and In 5p. A shell may have gaps between its marks, so its centre is a mean and needn't be a level. Weight in a distant band can pull a mark far out, and the centre too.", "Densities of states are of both spins, and are converged to about 5%, except beside narrow peaks and in dips. Those at the Fermi level are averaged over about 0.1 eV, so beside a steep edge they take in its tail.", "The rest of the states lies in shells that aren't named, such as most elements' outer s, or in no orbital, as between the atoms. Most metals' empty p shells aren't projected on, so their neighbours' counts and shares take in part of that weight.", "The d shell of Sc is wide enough to take in part of the neighbours' states, so its weight in the filled states and at the Fermi level can be too high.", "These states are calculated without spin–orbit coupling, which would split Au 5d and In 5p."], "values": {"filled_shells": {"Sc 3d": {"electrons_per_atom": 2.0, "centre_eV": -2.6, "lower_mark_eV": -6.3, "upper_mark_eV": -0.2}, "Au 5d": {"electrons_per_atom": 9.6, "centre_eV": -5.06, "lower_mark_eV": -6.2, "upper_mark_eV": -3.8}, "Zn 3d": {"electrons_per_atom": 10.0, "centre_eV": -7.57, "lower_mark_eV": -7.7, "upper_mark_eV": -6.7}, "In 5s": {"electrons_per_atom": 1.3, "centre_eV": -6.21, "lower_mark_eV": -8.8, "upper_mark_eV": -1.6}, "In 5p": {"electrons_per_atom": 2.8, "centre_eV": -3.41, "lower_mark_eV": -6.8, "upper_mark_eV": -0.5}}, "states_at_the_fermi_level_per_eV_per_atom": 0.44, "mean_states_per_eV_per_atom_in_ranges_from_the_fermi_level": {"−1.5 to 0 eV": 0.4, "−0.3 to 0 eV": 0.43, "0 to 0.3 eV": 0.48, "0 to 1.5 eV": 0.37}, "shares_at_the_fermi_level_percent": {"Sc 3d": 51, "In 5p": 13, "Au 5d": 10, "In 5s": 1, "the rest": 26}, "states_at_the_fermi_level_per_eV_per_atom_of_its_element": {"Sc 3d": 0.91, "Au 5d": 0.084, "Zn 3d": 0.006, "In 5s": 0.032, "In 5p": 0.45}}, "structure": {"cell": {"a": 4.694, "c": 23}, "sites": [["Sc", "6c", 0, 0, 0.2497], ["Au", "6c", 0, 0, 0.119], ["Au", "6c", 0, 0, 0.3711], ["Zn", "3a", 0, 0, 0], ["In", "3b", 0, 0, 0.5]], "relaxed_in": "r²SCAN", "starting_structure": "a calculated one from the Alexandria database"}, "ground_state": {"method": "r²SCAN", "program": "our DFT code", "energy_above_hull_meV_per_atom": 27, "magnetic_order": "none"}, "notes_on_the_results": {"notes": ["Within 1.5 eV of the Fermi level the density of states, per eV and atom and averaged over about 0.1 eV, is highest (0.50) at +0.15 eV. Within 1.5 eV of the Fermi level it is lowest (0.26) at +0.75 eV."]}, "run_times": {"this_property": ["Our DFT code, r²SCAN single point with density of states (8 atoms, 9×9×9 k-mesh, 16×16×16 k-mesh for the density of states): 24 s on 16 vCPUs (AMD EPYC)."]}}